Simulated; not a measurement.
{"formula": "Rb2Ag(BF4)F2", "space_group": "P1", "property": "refractive index and optical absorption", "method": {"name": "r²SCAN by independent particles, moved to HSE06's gap, without excitons, local fields, phonons or spin–orbit coupling", "program": "dft", "known_error": "In our tests on 54 crystals with direct gaps over 1.2 eV, it missed the refractive index measured below the gap by 3% on average, while Abbe numbers were about a quarter too high, and absorption near the edge was often only half the measured."}, "notes": ["The onsets rest on HSE06's gap, which is too narrow in such halides, and leave out excitons, which lower a real edge and so take back part of that error. In our tests on five, that gap lay from 1.5 eV under the measured edge of absorption to 0.3 above it.", "The remaining notes are on the crystal's structure and ground state.", "r²SCAN puts Cu's and Ag's filled d levels too high, so such a compound's gap is typically 1 to 2 eV too narrow, and can close."], "caution": "Some of these results are doubtful; see the notes after them.", "structure": {"cell": {"a": 5.088, "b": 5.557, "c": 6.906, "alpha": 68.96, "beta": 70.57, "gamma": 89.61}, "sites": [["Rb", "1a", 0, 0, 0], ["Rb", "1a", 0.4793, 0.4479, 0.084], ["Ag", "1a", 0.2331, 0.7228, 0.5442], ["B", "1a", 0.6849, 0.1836, 0.5708], ["F", "1a", 0.0725, 0.5506, 0.8935], ["F", "1a", 0.4137, 0.8956, 0.1947], ["F", "1a", 0.4147, 0.2157, 0.5578], ["F", "1a", 0.6882, 0.9243, 0.6996], ["F", "1a", 0.7457, 0.3442, 0.6708], ["F", "1a", 0.8809, 0.25, 0.3562]], "relaxed_in": "r²SCAN", "starting_structure": "a calculated one from the Alexandria database"}, "values": {"refractive_index_at_long_wavelengths": 1.45, "electronic_permittivity": 2.11, "refractive_index_at_589_nm": 1.46, "birefringence_at_long_wavelengths": 0.003, "birefringence_at_589_nm": 0.003, "abbe_number": 76, "onset_of_direct_absorption_at_1_per_μm_eV": 5.68, "onset_above_band_gap_eV": 0.66, "onset_of_direct_absorption_at_10_per_μm_eV": 7.65, "direct_absorption_at_589_nm_per_μm": 0, "efficiency_of_an_ideal_solar_cell_0.5_μm_thick_by_direct_absorption_percent": 0.0}, "ground_state": {"method": "r²SCAN", "program": "dft", "energy_above_hull_meV_per_atom": 34, "magnetic_order": "none"}, "notes_on_the_results": {"notes": ["Every transition is moved up by 1.29 eV, which makes the least direct gap 5.21 eV, as in HSE06. The band gap in HSE06 is 5.02 eV, and without phonons nothing is absorbed between the two.", "The transition across r²SCAN's least direct gap, at Γ, is forbidden or nearly so: its Kane energy 2|p|²/m is under 0.01 eV. The first transition at that point whose mean Kane energy is 1 eV or more lies 2.74 eV higher.", "Direct absorption that is under 1 per μm, but can still matter in a thick piece, begins at the least direct gap of 5.21 eV.", "Some polarisation reaches 1 per μm at 5.52 eV, but from 6.53 to 7.14 eV none does, and only at 7.92 eV do they all. The first polarisation lies at 9° from b and the last nearly perpendicular to the ab plane, 89° apart. In between, the strongest absorption falls back to 0.49 per μm, at 6.62 eV.", "Up to 12 eV, the mean ε₂, smoothed by 0.1 eV, has a peak of 1.6 at 9.1 eV.", "A weaker band lies below the main absorption, and the onset at 1 per μm may be either's."]}, "run_times": {"this_property": ["HSE06 single point with band energies (10 atoms, 36 k-points, bands at 6 k-points): 17 s on 16 vCPUs (AMD EPYC).", "r²SCAN single point with independent-particle optics (10 atoms, 112 k-points, 76 bands, k·p interpolation between the k-points): 98 s on 4 vCPUs (Intel Xeon).", "r²SCAN single point with independent-particle optics (10 atoms, 112 k-points, 1 k-point for the optics, 20 empty bands): 17 s on 4 vCPUs (AMD EPYC).", "Together these used 12 vCPU-minutes."]}}